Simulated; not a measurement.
{"formula": "Cs2TlZrOF5", "space_group": "I4mm", "property": "refractive index and optical absorption", "method": {"name": "r²SCAN by independent particles, moved to HSE06's gap, without excitons, local fields, phonons or spin–orbit coupling", "program": "dft", "known_error": "In our tests on 54 crystals with direct gaps over 1.2 eV, it missed the refractive index measured below the gap by 3% on average, while Abbe numbers were about a quarter too high, and absorption near the edge was often only half the measured."}, "notes": ["If p, d or f levels of Tl form a band edge, spin–orbit coupling mixes them, which can brighten a weak or forbidden transition, though not one that parity forbids, and can shrink the spread between polarisations.", "The onsets share the error of HSE06's gap. In our tests on ten halides of Tl or Pb, HSE06 without spin–orbit coupling missed the measured gap by 0.3 eV on average, either way.", "In our tests on five halides of Tl or Pb, HSE06's gap with the coupling was 0.4 to 1.0 eV narrower than the measured one.", "Coordinates of k are in the reciprocal axes of the conventional cell.", "The remaining notes are on the crystal's structure and ground state.", "The gap of a halide in r²SCAN is typically 25 to 35% too narrow, by our tests.", "With spin–orbit coupling a gap in r²SCAN is usually too narrow, so it needn't be nearer the real one than the gap without."], "caution": "Some of these results are doubtful; see the notes after them.", "structure": {"cell": {"a": 6.73, "c": 9.439}, "sites": [["Cs", "4b", 0, 0.5, 0], ["Tl", "2a", 0, 0, 0.231], ["Zr", "2a", 0, 0, 0.7653], ["O", "2a", 0, 0, 0.9657], ["F", "2a", 0, 0, 0.5378], ["F", "8c", 0.2155, 0.2155, 0.7417]], "relaxed_in": "r²SCAN", "starting_structure": "a calculated one from the Materials Project"}, "values": {"refractive_index_at_long_wavelengths": 1.66, "electronic_permittivity": 2.75, "refractive_index_at_589_nm": 1.68, "refractive_index_at_589_nm_by_polarisation": {"across c": 1.64, "along c": 1.75}, "birefringence_at_long_wavelengths": 0.101, "birefringence_at_589_nm": 0.111, "abbe_number": 40, "onset_of_direct_absorption_at_1_per_μm_eV": 5.62, "onset_above_band_gap_eV": 0.27, "onset_of_direct_absorption_at_10_per_μm_eV": 5.82, "direct_absorption_at_589_nm_per_μm": 0, "efficiency_of_an_ideal_solar_cell_0.5_μm_thick_by_direct_absorption_percent": 0.0}, "ground_state": {"method": "r²SCAN", "program": "dft", "energy_above_hull_meV_per_atom": 27, "magnetic_order": "none"}, "notes_on_the_results": {"notes": ["Every transition is moved up by 0.86 eV, which makes the least direct gap 5.60 eV, as in HSE06. The band gap in HSE06 is 5.34 eV, and without phonons nothing is absorbed between the two.", "The transition across r²SCAN's least direct gap, at the zone-boundary point k = (0.5, 0, 0.5), is weak: its Kane energy 2|p|²/m is 0.31 eV, as a mean over polarisations (0.46 across c and 0.01 along c). The first transition at that point whose mean Kane energy is 1 eV or more lies 0.89 eV higher.", "Some polarisation reaches 1 per μm at 5.61 eV, and at 5.75 eV all of them do, a spread of 0.15 eV. By axis, it is first reached at 5.61 eV across c and 5.75 eV along c.", "Up to 13 eV, the mean ε₂, smoothed by 0.1 eV, has 5 peaks, of which the lowest in energy and the most prominent are 2.7 at 7.0 eV, 2.6 at 8.0 eV, 2.9 at 9.4 eV and 2.1 at 10.4 eV.", "Spin–orbit coupling, which is left out, narrows the least direct gap by 0.38 eV, and may move the onsets by as much."]}, "run_times": {"this_property": ["HSE06 single point with band energies (10 atoms, 3×3×3 k-mesh, bands at 6 k-points): 12 s on 16 vCPUs (Intel Xeon).", "r²SCAN single point with independent-particle optics (10 atoms, 75 k-points, 88 bands, k·p interpolation between the k-points): 23 s on 4 vCPUs (AMD EPYC).", "r²SCAN single point with independent-particle optics (10 atoms, 75 k-points, 1 k-point for the optics, 29 empty bands): 8 s on 4 vCPUs (AMD EPYC).", "Together these used 5.3 vCPU-minutes."]}}